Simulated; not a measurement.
{"formula": "KVO2Cl", "space_group": "P2_1/m", "property": "effective masses", "method": {"name": "r²SCAN+U without spin–orbit coupling or phonons, as the bare bands' conductivity masses, averaged over each edge's carriers at 300 K", "program": "The DFT code and BoltzTraP2 26.3.1"}, "notes": ["A carrier's mass is the harmonic mean over directions.", "The distance to the next band is the least at one k-point, among the states within 0.1 eV of the edge.", "A density-of-states mass is that of one band with both spins which would hold as many carriers.", "The moments are held in their order, which a real crystal may have lost at 300 K. Another order, even of nearly the same energy, can halve or double a heavy mass.", "Values are capped at 50 mₑ. A heavier mass is only rough, and the interpolation's noise can make it far too light.", "These masses can depend strongly on the U, and with the same U two codes differed by a quarter in one of our tests. Real carriers in such a crystal may hop as small polarons, which are left out.", "Coordinates of k are in the reciprocal axes of the conventional cell.", "The remaining notes are on the crystal's structure and ground state.", "r²SCAN+U can choose the wrong magnetic order, or give one to a crystal that really has none.", "A U can give moments to a compound with one d electron that really has none, as it does the metal SrVO₃, and VO₂, whose ions really pair."], "caution": "Some of these results are doubtful; see the notes after them.", "values": {"electron_mass_mₑ": 3.6, "electron_masses_by_direction_mₑ": {"along b": 1.6, "along c": 7.1, "normal to the bc plane": 19}, "electron_density_of_states_mass_mₑ": 4.2, "effective_density_of_conduction_states_at_300_K_per_cm3": 2.2e+20, "conduction_bottom_at": "near k = (0.5, 0.3, −0.5)", "distance_to_the_next_conduction_band_of_its_spin_eV": 0.04, "distance_to_the_conduction_bottom_of_the_other_spin_eV": 0.69, "hole_mass_mₑ": 5.4, "hole_masses_by_direction_mₑ": {"along b": 1.8, "at 3° from [101]": "over 50", "along [10−1]": "over 50"}, "hole_density_of_states_mass_mₑ": 10, "effective_density_of_valence_states_at_300_K_per_cm3": 8.4e+20, "valence_top_at": "zone-boundary point k = (0.5, 0.5, 0)", "distance_to_the_next_valence_band_of_its_spin_eV": 0.0, "distance_to_the_valence_top_of_the_other_spin_eV": 1.96}, "structure": {"cell": {"a": 7.282, "b": 3.764, "c": 7.868, "beta": 102.24}, "sites": [["K", "2e", 0.245, 0.25, 0.3819], ["V", "2e", 0.4189, 0.25, 0.856], ["O", "2e", 0.5227, 0.25, 0.6909], ["O", "2e", 0.5909, 0.25, 0.0742], ["Cl", "2e", 0.094, 0.25, 0.733]], "relaxed_in": "r²SCAN+U (U = 1 eV on V)", "starting_structure": "a calculated one from the Alexandria database"}, "ground_state": {"method": "r²SCAN+U", "program": "dft", "energy_above_hull_meV_per_atom": 100, "magnetic_order": "ferromagnetic", "kind_of_order_is_decided_in_this_method": false}, "notes_on_the_results": {"notes": ["Holes, whose edge lies at the zone-boundary point k = (0.5, 0.5, 0): 1.82 mₑ along b, 110 at 3° from [101] and 890 along [10−1], with a harmonic mean of 5.35. Their density-of-states mass, that of one band with both spins which would hold as many carriers as all their valleys do, is 10.4 mₑ. Two bands of one spin meet at the edge, to within 5 meV. The other spin's edge lies about 1.96 eV lower.", "The gap of these bands, 1.95 eV, is well under HSE06's, 3.52, but HSE06 can overstate the gaps of such compounds, so either may be the nearer.", "The remaining notes are on the crystal's structure and ground state.", "The magnetic order is undecided, since the lowest states are too close to rank with confidence.", "The gap depends on the order: in r²SCAN+U and on the same k-points, another state, with opposed spins and no net moment, has a gap that is 0.06 eV wider."], "on_the_method": {"known_error": "We have no test on magnets or on bands as narrow as its electrons' and holes', whose masses depend strongly on the functional and the U, and whose real carriers often hop as small polarons."}}, "run_times": {"this_property": ["r²SCAN+U single point with band energies, 6 runs (10 atoms, 240 k-points, spin-polarised): from 7 s (bands at 2 k-points) to 14 s (bands at 320 k-points) on 16 vCPUs (AMD EPYC), summing to 71 s.", "BoltzTraP2, band interpolation and Boltzmann transport (10 atoms, 6 bands, 591 irreducible k-points): 9 s on 4 vCPUs (AMD EPYC).", "Together these used 20 vCPU-minutes."]}}